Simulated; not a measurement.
{"formula": "Lu4N2S3", "space_group": "C2/m", "property": "refractive index and optical absorption", "method": {"name": "r²SCAN by independent particles, moved to HSE06's gap, without excitons, local fields, phonons or spin–orbit coupling", "program": "dft", "known_error": "In our tests on 54 crystals with direct gaps over 1.2 eV, it missed the refractive index measured below the gap by 3% on average, while Abbe numbers were about a quarter too high, and absorption near the edge was often only half the measured."}, "notes": ["The onsets share the error of HSE06's gap. In our tests on 150 semiconductors to which it gave 1 to 4 eV, HSE06 missed the measured gap by 0.3 eV on average, and was up to about 1 eV too narrow in ionic ones.", "Coordinates of k are in the reciprocal axes of the conventional cell.", "The remaining notes are on the crystal's structure and ground state.", "The gap in r²SCAN is typically 20 to 30% too narrow, by our tests."], "caution": "The crystal's structure or ground state is in some doubt; see the notes after the results.", "values": {"refractive_index_at_long_wavelengths": 2.44, "electronic_permittivity": 5.95, "refractive_index_at_589_nm": 2.56, "refractive_index_at_589_nm_by_polarisation": {"at 53° from c": 2.51, "at 15° from a": 2.59, "along b": 2.59}, "birefringence_at_long_wavelengths": 0.06, "birefringence_at_589_nm": 0.079, "abbe_number": null, "onset_of_direct_absorption_at_1_per_μm_eV": 3.36, "onset_above_band_gap_eV": 0.96, "onset_of_direct_absorption_at_10_per_μm_eV": 3.66, "direct_absorption_at_589_nm_per_μm": 0, "efficiency_of_an_ideal_solar_cell_0.5_μm_thick_by_direct_absorption_percent": 3.6}, "structure": {"cell": {"a": 12.566, "b": 3.72, "c": 9.575, "beta": 127.72}, "sites": [["Lu", "4i", 0.237, 0, 0.3508], ["Lu", "4i", 0.4365, 0, 0.1471], ["N", "4i", 0.3586, 0, 0.6368], ["S", "2a", 0, 0, 0], ["S", "4i", 0.1753, 0, 0.784]], "relaxed_in": "r²SCAN", "starting_structure": "a guess, made by putting other elements into another crystal's structure, and relaxing or resizing it with learned potentials"}, "ground_state": {"method": "r²SCAN", "program": "dft", "energy_above_hull_meV_per_atom": 15, "magnetic_order": "none"}, "notes_on_the_results": {"notes": ["Every transition is moved up by 0.67 eV, which makes the least direct gap 2.44 eV, as in HSE06. The band gap in HSE06 is 2.39 eV, and without phonons nothing is absorbed between the two.", "The transition across r²SCAN's least direct gap, at the zone-boundary point k = (1, 0, −0.5), is weak: its Kane energy 2|p|²/m is 0.09 eV, as a mean over polarisations. The first transition at that point whose mean Kane energy is 1 eV or more lies 1.69 eV higher.", "Direct absorption that is under 1 per μm, but can still matter in a thick piece, begins at the least direct gap of 2.44 eV.", "Some polarisation reaches 1 per μm at 3.32 eV, and at 3.71 eV all of them do, a spread of 0.38 eV. The first polarisation lies at 24° from c and the last at 58° from c, 82° apart.", "Up to 9 eV, the mean ε₂, smoothed by 0.1 eV, has peaks of 8.4 at 6.1 eV and 8.1 at 7.0 eV.", "The mean index rises by 0.1070 from 656 to 486 nm, for an Abbe number of 14.6, which doesn't count, since the crystal absorbs at or near those wavelengths.", "Sunlight (AM1.5G) offers 7.6 mA/cm² above the band gap of 2.39 eV, of which a film 500 nm thick on a mirror, with no reflection at its front, absorbs 1.9 by direct transitions. With only the radiative loss of a perfect absorber with that gap, a film's efficiency would be 3.6%.", "The remaining notes are on the crystal's structure and ground state.", "Learned potentials relaxed some other structures of this formula and put them higher, and DFT didn't calculate them, so one may still be lower."]}, "run_times": {"this_property": ["HSE06 single point with band energies (9 atoms, 60 k-points, bands at 4 k-points): 34 s on 16 vCPUs (Intel Xeon).", "r²SCAN single point with independent-particle optics (9 atoms, 108 k-points, 119 bands, k·p interpolation between the k-points): 92 s on 4 vCPUs (Intel Xeon).", "r²SCAN single point with independent-particle optics (9 atoms, 108 k-points, 1 k-point for the optics, 35 empty bands): 18 s on 4 vCPUs (Intel Xeon).", "Together these used 16 vCPU-minutes."]}}